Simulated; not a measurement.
{"material": "amorphous SiO₂/largely crystalline HfO₂ with an oxide layer of 50% Al and 50% La", "family": "dipole layers between amorphous silica and largely crystalline hafnia", "design": {"dopant": "Al", "codopant": "La", "share": 50}, "added_cations_1e14_per_cm2": {"Al": 3.63, "La": 3.63}, "method": "Learned potentials made this structure. NEP89 quenched the two films, and PET-MAD relaxed them, and then, with every mass set to 25 u, melted the middle of the stack at 5000 K, held it at 3200 K for 4.5 ps, cooled it to 1400 K in 9 ps and then to 100 K, and relaxed it. r²SCAN at 500 eV (PAW, Γ point, dipole correction) then relaxed it for up to 12 steps, towards 0.12 eV/Å. Atoms tagged 0 stayed where the potentials put them, and those tagged 2 moved as one body. The undoped stacks' and crystalline oxides' values were calculated beforehand in the DFT code, with the same PAW files. A threshold shift is the vacuum step of a blank, which is the same stack with a layer of HfO₂, less this stack's.", "check_against_measurements": "This method missed its check: for six elements, differences between mean shifts were 0.32 V off, where 0.25 was allowed and predicting no change gives 0.44. That supports a large change's direction, and not its size. The other quantities are unchecked. Measured with Al alone, in other stacks: +40 mV for each 10¹⁴/cm² (Suarez-Segovia et al., IEEE Electron Device Letters), and +0.12 V for 0.56 nm of its oxide (Zheng et al., IEEE Transactions on Electron Devices, 2022).", "limits": "There is no silicon channel, gate metal or fixed charge, and the layer was put at the interface by hand. The potentials have no explicit long-range electrostatics. PET-MAD's energies favour large dipoles more than r²SCAN's do, so it probably exaggerates differences between layers. The slab's free faces can set its gap. The melt's height is fixed by an assumed volume for each oxide, which the added thickness mostly repeats.", "note": "This is one small glass. Its step scatters from glass to glass by 0.6 to 1.2 V, depending on the layer, so only the mean of many is a prediction. A state's shares are as the DFT code divides it among the atoms, and another division would give other shares.", "zero_of_the_shifts": "The blank only adds HfO₂ to HfO₂, which should shift nothing, yet its vacuum step lies 0.26 ± 0.05 V from that of the stack with no layer, for an unknown cause. So the zero of these shifts is unsure by about that much, and those from the blank were mostly more negative than the measured ones.", "threshold_shift_of_all_cells_V": {"mean": -0.405, "standard_error": 0.08, "cells": 128, "mean_from_the_stack_with_no_layer": -0.14}, "r2SCAN": {"vacuum_step_hafnia_less_silica_eV": -1.105, "slab_gap_eV": 3.571, "highest_filled_state_shares": {"O": 0.92, "Si": 0.01, "Hf": 0.0, "La": 0.05, "Al": 0.02}, "lowest_empty_state_shares": {"O": 0.4, "Si": 0.0, "Hf": 0.6, "La": 0.0, "Al": 0.0}, "threshold_shift_V": 0.139, "largest_force_left_eV_per_angstrom": 0.094, "dopants": {"Al": {"effective_coordination_number": 4.2, "oxygen_bond_angstrom": 1.797, "share_of_its_oxygens_on_Si": 0.29, "share_of_its_oxygens_on_Hf": 0.57}, "La": {"effective_coordination_number": 3.97, "oxygen_bond_angstrom": 2.318, "share_of_its_oxygens_on_Si": 0.28, "share_of_its_oxygens_on_Hf": 0.67}}, "Si_O_Si_bridges": 43, "oxygens_on_one_Si": 10, "O_O_bonds": 0}, "HSE06_on_that_structure": {"vacuum_step_hafnia_less_silica_eV": -1.238, "slab_gap_eV": 4.523}, "structure_from_the_learned_potentials": {"cell_angstrom": [10.5, 10.5, 29.0], "elements": "O Si Si Si O O O Si O O O O O O O Si O O Si Si O O Si O O Si O O Si O Si O Si O Si O O O Si O O O O O Si Si O O O Si O O O O Si O O Si O O O O O Si O Si O Si Si Si O O O O Hf O O O Hf Hf O Hf O Hf Hf O O Hf O O O O Hf O O O O Hf Hf O O O Hf O O Hf O O O O Hf O Hf Hf O O Hf Hf Hf O O O O O O O O O Hf O O Hf Hf Hf Hf O O O O Hf O O O O O O O La O La Al O La O O La O Al O Al O O O Al", "tags": "00010101100101010011101101110001011110000001000010010101011110101100010112121211111222221212111212222222112122211212121121221211112122121122211111111111111111111111", "positions_angstrom": [[7.743, 0.365, 5.559], [9.655, 6.299, 8.178], [7.18, 1.645, 6.434], [9.918, 7.508, 10.911], [1.966, 5.513, 5.761], [2.756, 3.971, 9.71], [10.245, 7.582, 7.393], [2.053, 9.034, 10.245], [1.604, 10.473, 10.844], [6.762, 8.245, 5.365], [7.498, 1.3, 8.012], [9.626, 0.743, 10.439], [8.402, 5.485, 7.527], [4.65, 3.956, 14.17], [0.429, 5.288, 8.1], [3.455, 2.948, 13.744], [3.124, 0.401, 6.786], [3.268, 7.054, 7.524], [8.527, 10.245, 11.052], [2.115, 3.622, 11.148], [3.629, 9.501, 14.376], [9.973, 4.476, 5.808], [4.638, 7.533, 11.198], [1.57, 7.238, 13.352], [5.882, 6.712, 7.352], [0.738, 5.946, 12.899], [9.161, 8.819, 11.463], [7.372, 9.901, 9.987], [1.796, 0.036, 7.656], [5.55, 1.588, 6.235], [4.544, 6.226, 8.11], [0.917, 7.905, 10.461], [3.195, 3.532, 8.202], [9.218, 6.77, 9.656], [1.469, 4.535, 15.258], [4.939, 6.927, 15.328], [1.991, 3.241, 14.397], [1.057, 1.199, 8.55], [6.973, 10.341, 8.561], [4.412, 6.795, 5.225], [4.245, 4.676, 7.728], [9.366, 8.758, 5.374], [4.045, 2.17, 8.311], [3.248, 2.979, 12.13], [7.913, 9.271, 5.954], [8.308, 4.665, 6.13], [7.144, 5.593, 5.326], [2.264, 9.379, 8.701], [0.977, 4.064, 16.678], [2.872, 6.86, 5.946], [5.365, 10.351, 8.203], [4.749, 6.667, 9.756], [7.734, 9.245, 7.603], [3.404, 8.574, 10.96], [6.051, 6.814, 5.74], [0.933, 2.549, 10.87], [7.751, 3.126, 6.104], [6.1, 9.98, 12.448], [6.418, 9.72, 14.036], [7.53, 0.306, 12.178], [0.289, 5.24, 14.331], [1.903, 3.441, 7.19], [9.885, 6.474, 12.164], [0.908, 4.65, 6.667], [1.504, 4.923, 11.902], [6.333, 3.76, 14.313], [0.64, 10.018, 6.684], [0.274, 8.526, 6.193], [4.538, 0.976, 7.353], [0.682, 1.132, 10.161], [1.712, 7.989, 5.556], [3.929, 1.49, 14.243], [10.108, 9.507, 14.875], [2.207, 5.753, 21.953], [10.208, 2.176, 19.639], [10.18, 2.258, 21.747], [0.88, 0.427, 20.144], [2.208, 9.254, 21.956], [4.961, 2.325, 19.674], [4.621, 5.718, 19.668], [6.379, 4.409, 15.832], [10.178, 5.664, 19.555], [6.387, 2.13, 18.262], [3.673, 9.252, 23.354], [6.338, 0.509, 22.252], [7.453, 2.26, 21.954], [4.925, 5.758, 21.77], [6.338, 7.507, 22.252], [3.175, 5.744, 17.988], [4.968, 0.506, 23.726], [8.09, 0.641, 16.285], [7.784, 4.009, 23.77], [10.035, 9.426, 19.582], [3.658, 3.959, 19.771], [3.11, 9.501, 18.677], [7.45, 9.259, 21.957], [2.252, 7.894, 16.278], [3.673, 2.252, 23.354], [8.93, 2.257, 23.334], [10.222, 7.508, 23.701], [7.782, 0.51, 23.769], [10.179, 5.757, 21.747], [3.672, 5.752, 23.352], [4.925, 9.258, 21.77], [3.498, 7.395, 19.881], [2.116, 7.63, 18.297], [2.525, 7.502, 23.77], [8.456, 8.956, 18.413], [2.525, 4.003, 23.77], [4.969, 7.504, 23.727], [1.093, 0.503, 22.235], [3.802, 3.405, 16.897], [3.185, 7.545, 14.513], [1.093, 4.002, 22.232], [5.737, 5.845, 17.933], [2.525, 0.502, 23.775], [4.466, 5.174, 16.351], [8.93, 5.756, 23.334], [2.339, 3.485, 18.223], [5.812, 0.4, 20.084], [10.224, 4.004, 23.702], [8.372, 6.211, 18.97], [10.221, 0.507, 23.702], [4.969, 4.006, 23.728], [0.475, 6.425, 17.918], [4.926, 2.259, 21.771], [5.507, 0.472, 16.302], [0.705, 9.393, 17.994], [4.759, 9.081, 19.707], [5.902, 9.096, 18.036], [2.208, 2.251, 21.956], [7.144, 7.464, 18.011], [1.093, 7.504, 22.232], [8.929, 9.257, 23.334], [7.152, 0.274, 17.967], [7.452, 5.758, 21.955], [1.008, 4.018, 20.009], [7.814, 7.183, 16.16], [7.783, 7.507, 23.769], [6.338, 4.008, 22.253], [10.178, 9.257, 21.747], [3.247, 1.643, 18.893], [8.822, 0.768, 19.285], [0.892, 1.904, 18.071], [7.012, 4.851, 13.366], [0.638, 7.603, 20.092], [2.405, 0.508, 16.455], [10.202, 7.77, 15.952], [6.073, 7.463, 20.084], [6.714, 7.017, 13.926], [3.262, 0.212, 13.078], [6.817, 2.24, 14.291], [0.442, 0.979, 15.139], [9.202, 3.81, 19.198], [6.139, 4.081, 20.098], [7.436, 4.102, 17.906], [2.743, 5.534, 15.206], [6.777, 0.671, 15.083], [1.615, 0.604, 13.359], [3.913, 0.311, 15.653], [5.996, 8.457, 11.693], [4.729, 0.216, 12.091], [4.396, 6.82, 12.633], [2.046, 0.391, 18.217]]}, "structure_after_r2SCAN": {"cell_angstrom": [10.5, 10.5, 29.0], "elements": "O Si Si Si O O O Si O O O O O O O Si O O Si Si O O Si O O Si O O Si O Si O Si O Si O O O Si O O O O O Si Si O O O Si O O O O Si O O Si O O O O O Si O Si O Si Si Si O O O O Hf O O O Hf Hf O Hf O Hf Hf O O Hf O O O O Hf O O O O Hf Hf O O O Hf O O Hf O O O O Hf O Hf Hf O O Hf Hf Hf O O O O O O O O O Hf O O Hf Hf Hf Hf O O O O Hf O O O O O O O La O La Al O La O O La O Al O Al O O O Al", "tags": "00010101100101010011101101110001011110000001000010010101011110101100010112121211111222221212111212222222112122211212121121221211112122121122211111111111111111111111", "positions_angstrom": [[7.743, 0.365, 5.559], [9.655, 6.299, 8.178], [7.18, 1.645, 6.434], [9.984, 7.407, 10.909], [1.966, 5.513, 5.761], [2.75, 3.921, 9.716], [10.245, 7.582, 7.393], [2.057, 8.975, 10.236], [1.526, 10.387, 10.817], [6.762, 8.245, 5.365], [7.498, 1.3, 8.012], [9.59, 0.701, 10.402], [8.402, 5.485, 7.527], [4.651, 3.634, 14.112], [0.429, 5.288, 8.1], [3.456, 2.626, 13.67], [3.124, 0.401, 6.786], [3.268, 7.054, 7.524], [8.551, 10.148, 11.03], [2.146, 3.489, 11.146], [3.747, 9.172, 14.379], [9.973, 4.476, 5.808], [4.624, 7.437, 11.196], [1.531, 7.032, 13.45], [5.882, 6.712, 7.352], [0.738, 5.754, 12.914], [9.237, 8.74, 11.401], [7.354, 9.875, 9.986], [1.796, 0.036, 7.656], [5.55, 1.588, 6.235], [4.544, 6.226, 8.11], [0.985, 7.777, 10.435], [3.195, 3.532, 8.202], [9.222, 6.722, 9.662], [1.454, 4.184, 15.172], [4.951, 6.534, 15.297], [1.964, 2.92, 14.262], [1.057, 1.199, 8.55], [6.973, 10.341, 8.561], [4.412, 6.795, 5.225], [4.245, 4.676, 7.728], [9.366, 8.758, 5.374], [4.045, 2.17, 8.311], [3.272, 2.729, 12.052], [7.913, 9.271, 5.954], [8.308, 4.665, 6.13], [7.144, 5.593, 5.326], [2.264, 9.379, 8.701], [1.002, 3.604, 16.569], [2.872, 6.86, 5.946], [5.365, 10.351, 8.203], [4.726, 6.614, 9.741], [7.734, 9.245, 7.603], [3.415, 8.536, 10.975], [6.051, 6.814, 5.74], [0.91, 2.478, 10.877], [7.751, 3.126, 6.104], [6.19, 9.742, 12.464], [6.524, 9.397, 14.026], [7.597, 0.113, 12.225], [0.267, 4.947, 14.289], [1.903, 3.441, 7.19], [9.927, 6.33, 12.131], [0.908, 4.65, 6.667], [1.578, 4.783, 11.935], [6.337, 3.423, 14.251], [0.64, 10.018, 6.684], [0.274, 8.526, 6.193], [4.538, 0.976, 7.353], [0.653, 1.075, 10.147], [1.712, 7.989, 5.556], [3.916, 1.189, 14.241], [10.031, 9.182, 14.88], [2.204, 5.266, 21.894], [10.227, 1.71, 19.572], [10.177, 1.771, 21.688], [0.908, -0.043, 20.074], [2.205, 8.767, 21.897], [4.96, 1.857, 19.628], [4.638, 5.245, 19.61], [6.386, 4.054, 15.768], [10.19, 5.184, 19.473], [6.412, 1.664, 18.258], [3.671, 8.765, 23.294], [6.335, 0.022, 22.192], [7.45, 1.773, 21.895], [4.923, 5.271, 21.71], [6.335, 7.02, 22.193], [3.189, 5.29, 17.929], [4.966, 0.019, 23.667], [8.135, 0.334, 16.297], [7.781, 3.522, 23.711], [10.053, 8.956, 19.531], [3.664, 3.494, 19.69], [3.126, 9.048, 18.666], [7.448, 8.772, 21.898], [2.304, 7.517, 16.283], [3.671, 1.765, 23.294], [8.928, 1.77, 23.275], [10.22, 7.021, 23.642], [7.779, 0.023, 23.71], [10.176, 5.27, 21.687], [3.67, 5.265, 23.292], [4.922, 8.771, 21.711], [3.528, 6.924, 19.84], [2.149, 7.166, 18.277], [2.523, 7.015, 23.711], [8.511, 8.484, 18.316], [2.523, 3.516, 23.71], [4.966, 7.017, 23.668], [1.091, 0.016, 22.175], [3.822, 2.969, 16.804], [3.221, 7.238, 14.521], [1.091, 3.515, 22.173], [5.749, 5.413, 17.873], [2.522, 0.015, 23.715], [4.457, 4.77, 16.282], [8.928, 5.269, 23.275], [2.357, 3.017, 18.13], [5.82, -0.077, 20.035], [10.221, 3.517, 23.643], [8.387, 5.741, 18.91], [10.218, 0.02, 23.643], [4.966, 3.519, 23.669], [0.511, 5.952, 17.863], [4.924, 1.772, 21.712], [5.56, 0.088, 16.275], [0.726, 8.936, 17.951], [4.792, 8.61, 19.647], [5.941, 8.645, 17.978], [2.205, 1.764, 21.897], [7.169, 7.007, 17.944], [1.09, 7.016, 22.173], [8.926, 8.77, 23.275], [7.188, -0.171, 17.942], [7.45, 5.271, 21.896], [1.017, 3.528, 19.956], [7.838, 6.782, 16.083], [7.781, 7.02, 23.709], [6.335, 3.521, 22.193], [10.176, 8.77, 21.688], [3.255, 1.191, 18.824], [8.842, 0.28, 19.276], [0.895, 1.431, 17.996], [7.015, 4.506, 13.298], [0.654, 7.126, 20.034], [2.445, 0.084, 16.433], [10.218, 7.441, 15.969], [6.099, 6.993, 20.026], [6.736, 6.679, 13.914], [3.355, -0.142, 13.08], [6.805, 1.898, 14.27], [0.508, 0.609, 15.096], [9.278, 3.332, 18.984], [6.138, 3.613, 20.042], [7.413, 3.637, 17.844], [2.728, 5.18, 15.149], [6.84, 0.343, 15.084], [1.694, 0.176, 13.331], [3.962, -0.005, 15.644], [6.041, 8.26, 11.655], [4.833, 0.007, 12.134], [4.346, 6.679, 12.594], [2.055, -0.077, 18.186]]}, "run_times": ["melt and quench of 2 cells with the learned potential PET-MAD, 64 runs (164 atoms): 2,289 to 4,539 s each on 4 vCPUs (AMD EPYC, Intel Xeon).", "r²SCAN relaxation, 128 runs (164 atoms): 127 to 995 s each on 16 vCPUs (AMD EPYC, Intel Xeon).", "HSE06 single point, 4 runs (164 atoms): 463 to 758 s each on 16 vCPUs (AMD EPYC)."]}